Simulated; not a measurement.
{"formula": "BaLa2Mn6Si6", "space_group": "I4/mmm", "property": "orbital make-up of the electronic states", "method": {"name": "r²SCAN, with Löwdin's projections of the states", "program": "our DFT code", "known_error": "In our tests on 61 crystals, our DFT code and VASP agreed within 0.05 eV on a centre and 1 point on a share nine times in ten, but another choice of orbitals often changes a share by 10 to 60% of itself, and typically moves a centre by 0.1 eV, or by 0.3 for an early metal's d and 0.7 for a metal's p."}, "notes": ["Our DFT code projects the states on free atoms' orbitals, made orthogonal by Löwdin's method, and our own script averages over energy, so counts and shares are approximate.", "A shell's centre is the mean energy of the middle 80% of its filled states, over all its element's atoms, and its marks are the means around their 10% and 90% points. Its count includes its share of the bonds, so a formally empty shell has one too.", "Energies are from the Fermi level, and states are counted down to −12 eV, or −17 for Ba 5p, La 5d and Si 3p. A shell may have gaps between its marks, so its centre is a mean and needn't be a level. Weight in a distant band can pull a mark far out, and the centre too.", "Densities of states are of both spins, and are converged to about 5%, except beside narrow peaks and in dips. Those at the Fermi level are averaged over about 0.1 eV, so beside a steep edge they take in its tail.", "The rest of the states lies in shells that aren't named, such as most elements' outer s, or in no orbital, as between the atoms. Most metals' empty p shells aren't projected on, so their neighbours' counts and shares take in part of that weight.", "The empty d shell of Ba is projected on for the shares, and not for the counts.", "The d shells of Ba and La are wide enough to take in part of the neighbours' states, so their weight in the filled states and at the Fermi level can be too high.", "The f shell of La is empty in the free atom, so its count is mixed in from other states, and its weight in the filled states and at the Fermi level depends much on the projection.", "These states are calculated without spin–orbit coupling, which would split Ba 5p.", "The remaining notes are on the crystal's structure and ground state.", "r²SCAN can give a metal moments that are too large, or that the real one lacks, and can choose the wrong order.", "r²SCAN's large moments on Mn made several metals' volumes over 5% too large in our tests."], "structure": {"cell": {"a": 4.227, "c": 32.747}, "sites": [["Ba", "2a", 0, 0, 0], ["La", "4e", 0, 0, 0.3304], ["Mn", "4d", 0, 0.5, 0.25], ["Mn", "8g", 0, 0.5, 0.091], ["Si", "4e", 0, 0, 0.1329], ["Si", "4e", 0, 0, 0.2082], ["Si", "4e", 0, 0, 0.449]], "relaxed_in": "r²SCAN", "starting_structure": "a calculated one, made by putting other elements into a structure from the Materials Project or the Crystallography Open Database and relaxing it with the learned potential PET-OMat"}, "values": {"filled_shells": {"Ba 5p": {"electrons_per_atom": 6.0, "centre_eV": -13.27, "lower_mark_eV": -13.5, "upper_mark_eV": -12.3}, "La 5d": {"electrons_per_atom": 2.3, "centre_eV": -2.92, "lower_mark_eV": -7.8, "upper_mark_eV": -0.8}, "La 4f": {"electrons_per_atom": 0.2, "centre_eV": -2.0, "lower_mark_eV": -5.2, "upper_mark_eV": -0.3}, "Mn 3d": {"electrons_per_atom": 5.6, "centre_eV": -3.16, "lower_mark_eV": -4.3, "upper_mark_eV": -1.2}, "Si 3p": {"electrons_per_atom": 3.4, "centre_eV": -2.83, "lower_mark_eV": -5.5, "upper_mark_eV": -1.0}}, "states_at_the_fermi_level_per_eV_per_atom": 0.38, "mean_states_per_eV_per_atom_in_ranges_from_the_fermi_level": {"−1.5 to 0 eV": 0.5, "−0.3 to 0 eV": 0.33, "0 to 0.3 eV": 0.51, "0 to 1.5 eV": 0.78}, "shares_at_the_fermi_level_percent": {"Mn 3d": 51, "Si 3p": 20, "La 5d": 12, "Ba 5d": 3, "La 4f": 3, "the rest": 11}, "states_at_the_fermi_level_per_eV_per_atom_of_its_element": {"Ba 5d": 0.16, "La 5d": 0.35, "La 4f": 0.078, "Mn 3d": 0.49, "Si 3p": 0.19}}, "ground_state": {"method": "r²SCAN", "program": "our DFT code", "energy_above_hull_meV_per_atom": 11, "magnetic_order": "antiferromagnetic"}, "notes_on_the_results": {"notes": ["Within 1.5 eV of the Fermi level the density of states, per eV and atom and averaged over about 0.1 eV, is highest (1.29) at +1.05 eV. Within 1.5 eV of the Fermi level it is lowest (0.32) at −0.30 eV."]}, "run_times": {"this_property": ["Our DFT code, r²SCAN single point with density of states, 2 runs (30 atoms, 243 k-points, 768-point k-mesh for the density of states, spin-polarised): 2.3 to 2.7 min each on 16 vCPUs (AMD EPYC).", "Of these, the runs added for the analysis of the shells (methods run: r²SCAN) used 43 vCPU-minutes.", "Of these, the runs added for the analysis of the Fermi level (methods run: r²SCAN) used 36 vCPU-minutes.", "A calculation may also rest on runs that weren't added for it."]}}